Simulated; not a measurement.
{"formula": "RbBeMnS3", "space_group": "Cmcm", "property": "relaxed structure and formation energy", "method": {"name": "r²SCAN", "program": "dft", "known_error": "On compounds other than oxides and halides in our tests, it missed measured formation enthalpies by 0.06 eV per atom and volumes by 1.6% on average. Its competing phases and elements may have used any of our builds. Put on one zero, their energies agreed within 0.13 meV per atom in nine of ten, but about one magnetic run in fifty ended in another state."}, "notes": ["A learned potential took the relaxation's first steps, and DFT finished it. No distortion of lower symmetry was looked for, except any that an order of spins or orbitals brings, so the crystal may be unstable against one.", "The hull is built from a list of measured and predicted phases of these elements, in the same method. Most of those were relaxed by a learned potential and then loosely by DFT, which in a few left the potential's cell as it was.", "In our tests the cohesive energies of 22 transition metals missed by 0.4 eV per atom on average, and a compound carries its elements' errors in proportion.", "A label such as S1 counts that element's sites, in the structure's order.", "Our list of phases has no other structure of this formula, so none was compared.", "Its gap is called direct or indirect in the zone of the magnetic cell, which is twice as large as the crystal's primitive cell and folds its bands.", "r²SCAN can choose the wrong magnetic order, or give one to a crystal that really has none."], "caution": "Some of these results are doubtful; see the notes after them.", "structure": {"cell": {"a": 3.518, "b": 14.516, "c": 10.035}, "sites": [["Rb", "4c", 0, 0.2558, 0.25], ["Be", "4c", 0, 0.5235, 0.25], ["Mn", "4a", 0, 0, 0], ["S", "4c", 0, 0.9428, 0.25], ["S", "8f", 0, 0.3989, 0.5686]], "relaxed_in": "r²SCAN", "before_relaxation": {"source": "a calculated one from the Open Quantum Materials Database", "space_group": "Cmcm", "cell": {"a": 3.561, "b": 14.727, "c": 9.665}, "sites": [["Rb", "4c", 0, 0.26, 0.25], ["Be", "4c", 0, 0.5322, 0.25], ["Mn", "4a", 0, 0, 0], ["S", "4c", 0, 0.9501, 0.25], ["S", "8f", 0, 0.395, 0.5632]]}}, "values": {"formation_energy_eV_per_atom": -1.177, "energy_above_hull_meV_per_atom": 23, "cohesive_energy_eV_per_atom": 3.95, "band_gap_eV": 0.42, "gap_is_direct": false, "least_direct_gap_eV": 0.44, "density_g_per_cm3": 3.18, "volume_Å3_per_atom": 21.35, "magnetic_order": "antiferromagnetic", "kind_of_order_is_decided_in_this_method": true, "net_moment_μB_per_formula_unit": 0.0, "dimensions_of_bonding": 3, "is_polar": false, "nearest_neighbours_Å": {"Be–S": 2.11, "Mn–S": 2.39, "Rb–S": 3.23}, "neighbours": {"Rb": "8 S (2 at 3.23, 4 at 3.38 and 2 at 3.81 Å), 2 Rb at 3.52 Å and 3 Be (2 at 3.80 and 1 at 3.89 Å) [1 more S at 4.54 Å]", "Be": "4 S (2 at 2.11 and 2 at 2.14 Å) [BeS₄ tetrahedron, angles 107 to 116°]", "Mn": "6 S (4 at 2.39 and 2 at 2.64 Å) [MnS₆ octahedron, uneven bonds, angles 85 to 95°]", "S1": "2 Be at 2.11 Å (113° apart), 2 Mn at 2.64 Å and 2 Rb at 3.23 Å", "S2": "1 Be at 2.14 Å, 2 Mn at 2.39 Å and 3 Rb (2 at 3.38 and 1 at 3.81 Å)"}, "shortest_distances_of_other_pairs_Å": {"Be–Mn": 3.08, "Be–Be": 3.52, "Mn–Mn": 3.52}, "lowest_mixture_of_other_formulas": [{"formula": "Rb2Mn3S4", "space_group": "Ibam", "share_of_atoms": 0.5, "formation_energy_eV_per_atom": -1.313, "structure_is_from": "the Materials Project"}, {"formula": "BeS", "space_group": "F-43m", "share_of_atoms": 0.333, "formation_energy_eV_per_atom": -1.222, "structure_is_from": "the Materials Project"}, {"formula": "Rb2S5", "space_group": "P2_12_12_1", "share_of_atoms": 0.097, "formation_energy_eV_per_atom": -0.722, "structure_is_from": "the Materials Project"}, {"formula": "Rb2S3", "space_group": "Cmc2_1", "share_of_atoms": 0.069, "formation_energy_eV_per_atom": -0.955, "structure_is_from": "the Materials Project"}], "energy_above_that_mixture_meV_per_atom": 23}, "notes_on_the_results": {"notes": ["Through its 4 S, Be shares edges with 4 Mn, and corners with 2 Be (Be–S–Be 113°). Through its 6 S, Mn shares edges with 4 Be and 2 Mn, and corners with 2 Mn (Mn–S–Mn 143°). That count leaves out Rb.", "The formation energy is relative to bcc Rb, hcp Be, antiferromagnetic δ-Mn (lower in r²SCAN than its usual form) and orthorhombic S₈.", "Without a U, the gap in r²SCAN of a compound with moments on an open d shell can be several times too narrow."]}, "run_times": {"relaxation_and_ground_state": ["The learned potential PET-OMat, first guess at the structure, which DFT may not use (12 atoms): 12 s on 4 vCPUs (Intel Xeon).", "r²SCAN single point (12 atoms, 40 k-points, spin-polarised): 12 s on 4 vCPUs (Intel Xeon).", "r²SCAN single point, 25 runs (spin-polarised): from 4 s (12 atoms, 180 k-points, light settings) to 66 s (48 atoms, 48 k-points, light settings) on 16 vCPUs, summing to 7.7 min.", "r²SCAN relaxation, 6 runs (spin-polarised): from 10 s (24 atoms, 72 k-points, 6 steps) to 93 s (24 atoms, 240 k-points, 4 steps) on 16 vCPUs, summing to 3.6 min.", "r²SCAN single point with band energies, 3 runs (24 atoms, 240 k-points, spin-polarised): from 18 s (bands at 10 k-points) to 1.7 min (bands at 97 k-points) on 16 vCPUs, summing to 2.4 min.", "Together these used 3.7 vCPU-hours."]}}